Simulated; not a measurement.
{"material": "amorphous Sn₆₇Ga₂₇Zn₆ oxide", "family": "amorphous oxide semiconductors", "design": {"base": "Sn", "second": "Ga", "second_percent": 27, "third": "Zn", "third_percent": 6, "fourth": null, "fourth_percent": 0}, "nominal_atomic_percent": {"Ga": 9.63, "O": 64.35, "Sn": 23.89, "Zn": 2.14}, "method": "One cell of this glass, which learned potentials quenched from the melt and DFT then relaxed. One cell's values scatter about the glass's. Springs kept the hot anions from pairing. So fast a quench leaves more disorder than a real glass has, and the composition may really crystallise or unmix. VASP then calculated the cells in r²SCAN+rVV10 at one k-point, without spin. A cell counts as relaxed if no force is over 0.15 eV/Å. A learned potential proposes how the ions follow a strain or a field, and directions in which it slides are pinned. That can leave one cell's modulus a fifth too high. The moduli are Voigt's averages, an upper bound. Neighbours are counted within 1.32 times the cation's usual distance to its three nearest anions, and their means are over the cations. The mean bond length averages each kind of bond's median. The formation energy is from the elements' crystals and molecules, whose runs had their own cutoff and k-meshes, with no correction. The electrons' responses are plain r²SCAN's. ε∞ is from our DFT code, by perturbation theory on a 3×3×3 mesh, with the cells as VASP had relaxed them. The ions' part of κ is VASP's, with Born charges from a finite field at one k-point. The spectrum is VASP's, of independent electrons on a 3×3×3 mesh, with the empty bands raised by HSE06's shift. Tauc's line is fitted where α is 30,000 to 200,000 per cm, and no gap is given where it ends well below the cells' lowest transitions. The index is at 633 nm, from our DFT code's ε∞, with that spectrum's dispersion.", "check_against_measurements": {"summary": "Against measurements on dense films and bulk glasses of oxides and oxynitrides, this method's mean error, and its root-mean-square error in a change, were: density 1% low and 5% (45 cases); Young's modulus 18% low and 21% (29 cases); index 1% high and 3% (34 cases); dielectric constant κ 3% low and 37% (76 cases); Tauc gap 13% low and 23% (31 cases, and 1 with no value). Over amorphous materials of all sorts, they were 1% high and 2% for 50 bond lengths, and 1% high and 13% for 53 coordination numbers. No formation energy or thermal conductivity was compared. Those cases had ε∞ from VASP's finite field at one k-point, so the index and κ with our DFT code's ε∞ haven't been compared with measurements.", "properties": {"density": {"bar": "met", "least_change_taken_as_resolved": "12%"}, "Young's modulus": {"bar": "missed, with an error in a change of 21% (23% among films), against a bar of 11% and 64% for predicting no change", "least_change_taken_as_resolved": "26%"}, "refractive index": {"bar": "missed, with an error in a change of 4.1% among films, against a bar of 3.5% and 19% for predicting no change", "least_change_taken_as_resolved": "7%"}, "dielectric constant κ": {"bar": "missed, with an error in a change of 37% (45% among films), against a bar of 15% and 90% for predicting no change", "least_change_taken_as_resolved": "57%"}, "mean bond length": {"bar": "missed, with an error in a change of 2.7% among films, against a bar of 2% and 22% for predicting no change", "least_change_taken_as_resolved": "4%"}, "mean coordination number": {"bar": "missed, with an error in a change of 13% (15% among films), against a bar of 10% and 69% for predicting no change", "least_change_taken_as_resolved": "17%"}}}, "atoms_in_the_cell": {"Ga": 10, "O": 65, "Sn": 24, "Zn": 2}, "density_g_per_cm3": 6.29, "youngs_modulus_gpa": 121.834, "mean_coordination": 5.417, "mean_bond_length_angstrom": 2.023, "formation_energy_ev_per_atom": -1.781, "static_dielectric_constant": 14.16, "refractive_index": 2.116, "tauc_gap_ev": 2.295, "bulk_modulus_gpa": 112.71, "shear_modulus_gpa": 46.155, "electronic_dielectric_constant": 4.243, "hse06_gap_between_levels_at_gamma_ev": 1.92, "failures": [], "structure_from_the_learned_potential": {"cubic_cell_side_angstrom": 10.769, "positions_angstrom": {"Ga": [[6.759, 4.683, 4.719], [9.161, 10.407, 5.44], [10.082, 4.377, 4.595], [8.348, 4.455, 1.761], [4.517, 9.043, 1.438], [4.859, 7.275, 4.022], [2.745, 7.887, 8.132], [3.664, 1.711, 6.249], [1.926, 5.217, 8.746], [3.012, 3.748, 3.362]], "O": [[8.345, 5.665, 4.769], [7.235, 3.385, 0.451], [2.698, 5.457, 4.185], [9.606, 8.521, 5.287], [9.359, 0.687, 3.873], [8.492, 8.687, 10.668], [5.058, 7.547, 0.403], [2.716, 9.705, 8.364], [1.789, 8.179, 4.779], [6.44, 5.399, 7.768], [7.45, 9.913, 4.412], [6.911, 1.352, 1.916], [0.032, 7.368, 10.353], [2.517, 4.285, 10.446], [8.656, 5.51, 9.459], [1.922, 1.631, 10.727], [5.21, 5.747, 5.112], [9.895, 3.648, 6.306], [3.965, 6.986, 7.043], [0.001, 0.055, 6.19], [3.677, 7.528, 2.604], [6.269, 0.274, 9.463], [1.016, 8.616, 2.295], [9.359, 3.463, 3.174], [0.346, 4.412, 9.269], [8.739, 8.385, 2.465], [3.586, 1.503, 8.201], [9.721, 10.735, 1.39], [3.233, 4.179, 7.887], [8.218, 3.144, 8.458], [4.591, 2.074, 0.329], [9.896, 5.364, 1.381], [10.264, 2.61, 0.865], [5.282, 9.291, 7.667], [5.4, 1.021, 6.244], [7.311, 8.011, 8.692], [3.804, 10.204, 0.138], [8.779, 0.806, 9.756], [0.505, 10.039, 10.118], [0.464, 1.389, 8.341], [6.98, 3.131, 5.561], [1.506, 0.588, 2.836], [3.557, 3.296, 5.315], [6.4, 9.5, 1.594], [9.71, 6.446, 7.309], [2.756, 6.711, 9.527], [4.253, 4.607, 2.056], [4.449, 8.968, 4.802], [2.629, 0.35, 5.689], [9.555, 9.218, 8.146], [1.573, 5.769, 6.86], [7.758, 0.187, 6.904], [6.829, 4.188, 2.942], [0.712, 2.847, 4.665], [4.03, 2.175, 2.9], [1.53, 3.345, 2.286], [6.498, 7.222, 3.172], [7.244, 5.803, 0.749], [1.043, 8.244, 7.493], [1.851, 5.988, 1.365], [6.788, 8.005, 5.872], [3.797, 10.282, 2.626], [0.098, 6.103, 4.298], [5.799, 2.898, 8.696], [4.943, 4.819, 10.151]], "Sn": [[5.925, 7.236, 7.488], [0.306, 7.217, 5.985], [6.927, 2.167, 7.205], [9.29, 7.395, 9.108], [10.769, 1.978, 2.972], [5.613, 3.024, 1.884], [6.854, 4.583, 9.591], [10.433, 8.865, 0.872], [3.062, 1.027, 1.437], [0.68, 4.364, 0.712], [10.719, 1.18, 10.344], [3.919, 3.102, 9.476], [5.925, 9.907, 5.792], [3.748, 5.939, 0.567], [3.413, 5.165, 6.094], [9.583, 4.513, 7.99], [8.122, 7.611, 4.312], [8.008, 10.575, 2.521], [0.667, 10.161, 8.022], [2.502, 9.967, 4.116], [4.359, 10.586, 9.029], [7.117, 7.677, 1.176], [1.684, 6.916, 3.114], [7.882, 10.012, 8.877]], "Zn": [[7.277, 1.501, 10.737], [0.298, 1.99, 6.35]]}}, "structure_relaxed_by_dft": {"cubic_cell_side_angstrom": 10.758, "positions_angstrom": {"Ga": [[6.762, 4.669, 4.732], [9.148, 10.392, 5.448], [10.074, 4.372, 4.589], [8.34, 4.45, 1.764], [4.514, 9.04, 1.441], [4.846, 7.247, 4.013], [2.751, 7.889, 8.121], [3.66, 1.717, 6.249], [1.923, 5.217, 8.733], [3.003, 3.747, 3.364]], "O": [[8.35, 5.658, 4.764], [7.227, 3.38, 0.452], [2.716, 5.479, 4.177], [9.597, 8.507, 5.279], [9.349, 0.687, 3.878], [8.481, 8.689, 10.653], [5.065, 7.55, 0.382], [2.71, 9.709, 8.358], [1.778, 8.174, 4.771], [6.449, 5.382, 7.752], [7.429, 9.899, 4.405], [6.889, 1.352, 1.926], [0.034, 7.352, 10.345], [2.511, 4.277, 10.43], [8.636, 5.506, 9.449], [1.92, 1.623, 10.718], [5.213, 5.729, 5.12], [9.882, 3.639, 6.302], [3.964, 6.973, 7.032], [0.017, 0.049, 6.177], [3.673, 7.523, 2.577], [6.267, 0.268, 9.452], [1.015, 8.617, 2.287], [9.332, 3.444, 3.175], [0.337, 4.411, 9.264], [8.739, 8.369, 2.459], [3.577, 1.506, 8.198], [9.708, 10.737, 1.392], [3.237, 4.172, 7.871], [8.21, 3.132, 8.454], [4.581, 2.078, 0.334], [9.894, 5.371, 1.404], [10.246, 2.621, 0.853], [5.269, 9.276, 7.661], [5.398, 1.013, 6.24], [7.303, 7.998, 8.682], [3.797, 10.2, 0.14], [8.771, 0.807, 9.743], [0.501, 10.029, 10.107], [0.461, 1.401, 8.332], [6.99, 3.11, 5.566], [1.497, 0.588, 2.836], [3.562, 3.3, 5.304], [6.399, 9.5, 1.598], [9.703, 6.434, 7.297], [2.764, 6.714, 9.525], [4.248, 4.602, 2.044], [4.433, 8.946, 4.793], [2.625, 0.351, 5.688], [9.552, 9.209, 8.128], [1.567, 5.757, 6.841], [7.762, 0.178, 6.901], [6.815, 4.186, 2.95], [0.727, 2.856, 4.654], [4.029, 2.172, 2.912], [1.529, 3.339, 2.273], [6.49, 7.212, 3.162], [7.237, 5.799, 0.752], [1.043, 8.231, 7.488], [1.852, 5.981, 1.362], [6.778, 7.987, 5.863], [3.793, 10.281, 2.638], [0.102, 6.098, 4.282], [5.791, 2.892, 8.688], [4.938, 4.825, 10.132]], "Sn": [[5.923, 7.219, 7.479], [0.304, 7.21, 5.975], [6.927, 2.142, 7.211], [9.286, 7.384, 9.093], [10.753, 1.977, 2.968], [5.606, 3.023, 1.889], [6.844, 4.576, 9.585], [10.416, 8.861, 0.869], [3.061, 1.035, 1.444], [0.677, 4.368, 0.705], [10.708, 1.185, 10.331], [3.909, 3.102, 9.469], [5.901, 9.888, 5.78], [3.751, 5.947, 0.568], [3.408, 5.162, 6.086], [9.566, 4.504, 7.985], [8.113, 7.6, 4.302], [7.998, 10.575, 2.526], [0.671, 10.154, 8.013], [2.484, 9.961, 4.114], [4.355, 10.58, 9.022], [7.109, 7.672, 1.173], [1.671, 6.913, 3.102], [7.882, 9.995, 8.874]], "Zn": [[7.267, 1.495, 10.728], [0.296, 1.99, 6.342]]}}, "run_times": ["r²SCAN response to a field in our DFT code, 4 runs (101 to 104 atoms): 27 to 34 s each on one H100."]}